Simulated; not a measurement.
{"formula": "Zn2Te3O8", "space_group": "C2/c", "property": "orbital make-up of the electronic states", "method": {"name": "r²SCAN, with Löwdin's projections of the states", "program": "our DFT code", "known_error": "In our tests on 61 crystals, our DFT code and VASP agreed within 0.05 eV on a centre and 1 point on a share nine times in ten, but another choice of orbitals often changes a share by 10 to 60% of itself, and typically moves a centre by 0.1 eV, or by 0.3 for an early metal's d and 0.7 for a metal's p."}, "notes": ["Our DFT code projects the states on free atoms' orbitals, made orthogonal by Löwdin's method, and our own script averages over energy, so counts and shares are approximate.", "A shell's centre is the mean energy of the middle 80% of its filled states, over all its element's atoms, and its marks are the means around their 10% and 90% points. Its count includes its share of the bonds, so a formally empty shell has one too.", "What a shell has below the lowest energy that is counted, as in the 2s bands of N, O and F, is left out, so its count can be short.", "In our tests against measurement (in arXiv:1505.05245 and arXiv:2007.11150), r²SCAN put the d states of Zn and Cd 1.6 to 3.2 eV too high.", "Energies are from the valence-band top, and states are counted down to −12 eV, or −17 for Zn 3d and Te 5s. A shell may have gaps between its marks, so its centre is a mean and needn't be a level. Weight in a distant band can pull a mark far out, and the centre too.", "The shares of the highest filled and the lowest empty state are means over any states that are degenerate with them. Those within 0.3 eV can differ, since a flatter band nearby can outweigh that state.", "The rest of the states lies in shells that aren't named, such as most elements' outer s, or in no orbital, as between the atoms. Most metals' empty p shells aren't projected on, so their neighbours' counts and shares take in part of that weight.", "These states are calculated without spin–orbit coupling, which would split Te 5p.", "The remaining notes are on the crystal's structure and ground state.", "The gap in r²SCAN is typically 20 to 30% too narrow, by our tests."], "structure": {"cell": {"a": 12.696, "b": 5.192, "c": 11.833, "beta": 99.71}, "sites": [["Zn", "8f", 0.2275, 0.2197, 0.3427], ["Te", "4e", 0, 0.8664, 0.25], ["Te", "8f", 0.1368, 0.2035, 0.0534], ["O", "8f", 0.0815, 0.0908, 0.3545], ["O", "8f", 0.1133, 0.1037, 0.6411], ["O", "8f", 0.1971, 0.388, 0.1863], ["O", "8f", 0.2355, 0.5179, 0.4624]], "relaxed_in": "r²SCAN", "starting_structure": "a measured one from the Crystallography Open Database"}, "values": {"filled_shells": {"Zn 3d": {"electrons_per_atom": 9.9, "centre_eV": -4.12, "lower_mark_eV": -5.3, "upper_mark_eV": -2.1}, "Te 5s": {"electrons_per_atom": 1.4, "centre_eV": -8.18, "lower_mark_eV": -10.7, "upper_mark_eV": -0.9}, "Te 5p": {"electrons_per_atom": 1.9, "centre_eV": -4.09, "lower_mark_eV": -6.4, "upper_mark_eV": -0.9}, "O 2p": {"electrons_per_atom": 5.1, "centre_eV": -2.75, "lower_mark_eV": -6.2, "upper_mark_eV": -0.5}}, "shares_within_0.3_eV_of_the_valence_band_top_percent": {"O 2p": 74, "Te 5p": 9, "Zn 3d": 8, "Te 5s": 7, "the rest": 3}, "shares_within_0.3_eV_of_the_conduction_band_bottom_percent": {"Te 5p": 57, "O 2p": 21, "Te 5s": 3, "the rest": 19}, "shares_of_the_highest_filled_state_percent": {"O 2p": 76, "Zn 3d": 11, "Te 5p": 6, "Te 5s": 5, "the rest": 2}, "shares_of_the_lowest_empty_state_percent": {"Te 5p": 57, "O 2p": 19, "Te 5s": 3, "the rest": 21}}, "ground_state": {"method": "r²SCAN", "program": "our DFT code", "energy_above_hull_meV_per_atom": 0, "magnetic_order": "none"}, "run_times": {"this_property": ["Our DFT code, r²SCAN single point with density of states (26 atoms, 108 k-points, 720-point k-mesh for the density of states): 76 s on 16 vCPUs (AMD EPYC)."]}}